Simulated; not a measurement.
{"formula": "SrNi2Ga9", "space_group": "P6/mmm", "property": "orbital make-up of the electronic states", "method": {"name": "r²SCAN, with Löwdin's projections of the states", "program": "our DFT code", "known_error": "In our tests on 61 crystals, our DFT code and VASP agreed within 0.05 eV on a centre and 1 point on a share nine times in ten, but another choice of orbitals often changes a share by 10 to 60% of itself, and typically moves a centre by 0.1 eV, or by 0.3 for an early metal's d and 0.7 for a metal's p."}, "notes": ["Our DFT code projects the states on free atoms' orbitals, made orthogonal by Löwdin's method, and our own script averages over energy, so counts and shares are approximate.", "A shell's centre is the mean energy of the middle 80% of its filled states, over all its element's atoms, and its marks are the means around their 10% and 90% points. Its count includes its share of the bonds, so a formally empty shell has one too.", "Energies are from the Fermi level, and states are counted down to −12 eV, or −17 for Ga 4s and Ga 4p. A shell may have gaps between its marks, so its centre is a mean and needn't be a level. Weight in a distant band can pull a mark far out, and the centre too.", "Densities of states are of both spins, and are converged to about 5%, except beside narrow peaks and in dips. Those at the Fermi level are averaged over about 0.1 eV, so beside a steep edge they take in its tail.", "The rest of the states lies in shells that aren't named, such as most elements' outer s, or in no orbital, as between the atoms. Most metals' empty p shells aren't projected on, so their neighbours' counts and shares take in part of that weight.", "The empty d shell of Sr is projected on for the shares, and not for the counts.", "The d shell of Sr is wide enough to take in part of the neighbours' states, so its weight at the Fermi level can be too high."], "structure": {"cell": {"a": 7.875, "c": 3.917}, "sites": [["Sr", "1a", 0, 0, 0], ["Ni", "2c", "1/3", "2/3", 0], ["Ga", "3f", 0.5, 0, 0], ["Ga", "6m", 0.208, 0.416, 0.5]], "relaxed_in": "r²SCAN", "starting_structure": "a calculated one from the Alexandria database"}, "values": {"filled_shells": {"Ni 3d": {"electrons_per_atom": 8.8, "centre_eV": -3.0, "lower_mark_eV": -4.3, "upper_mark_eV": -1.7}, "Ga 4s": {"electrons_per_atom": 1.1, "centre_eV": -6.61, "lower_mark_eV": -10.6, "upper_mark_eV": -2.1}, "Ga 4p": {"electrons_per_atom": 2.1, "centre_eV": -4.28, "lower_mark_eV": -9.3, "upper_mark_eV": -1.2}}, "states_at_the_fermi_level_per_eV_per_atom": 0.34, "mean_states_per_eV_per_atom_in_ranges_from_the_fermi_level": {"−1.5 to 0 eV": 0.26, "−0.3 to 0 eV": 0.3, "0 to 0.3 eV": 0.38, "0 to 1.5 eV": 0.4}, "shares_at_the_fermi_level_percent": {"Ga 4p": 39, "Ga 4s": 28, "Ni 3d": 22, "Sr 4d": 7, "the rest": 4}, "states_at_the_fermi_level_per_eV_per_atom_of_its_element": {"Sr 4d": 0.27, "Ni 3d": 0.44, "Ga 4s": 0.13, "Ga 4p": 0.18}}, "ground_state": {"method": "r²SCAN", "program": "our DFT code", "energy_above_hull_meV_per_atom": 86, "magnetic_order": "none"}, "notes_on_the_results": {"notes": ["Within 1.5 eV of the Fermi level the density of states, per eV and atom and averaged over about 0.1 eV, is highest (0.46) at the lower end of that range. Within 1.5 eV of the Fermi level it is lowest (0.15) at −0.70 eV."]}, "run_times": {"this_property": ["Our DFT code, r²SCAN single point with density of states, 2 runs (12 atoms, 225 k-points, 1,700-point k-mesh for the density of states): 11 to 24 s each on 16 vCPUs.", "Of these, the runs added for the analysis of the shells (methods run: r²SCAN) used 6.4 vCPU-minutes.", "Of these, the runs added for the analysis of the Fermi level (methods run: r²SCAN) used 2.9 vCPU-minutes.", "A calculation may also rest on runs that weren't added for it."]}}